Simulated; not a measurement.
{"formula": "NbV2Ga2", "space_group": "P4/mbm", "property": "orbital make-up of the electronic states", "method": {"name": "r²SCAN, with Löwdin's projections of the states", "program": "our DFT code", "known_error": "In our tests on 61 crystals, our DFT code and VASP agreed within 0.05 eV on a centre and 1 point on a share nine times in ten, but another choice of orbitals often changes a share by 10 to 60% of itself, and typically moves a centre by 0.1 eV, or by 0.3 for an early metal's d and 0.7 for a metal's p."}, "notes": ["Our DFT code projects the states on free atoms' orbitals, made orthogonal by Löwdin's method, and our own script averages over energy, so counts and shares are approximate.", "A shell's centre is the mean energy of the middle 80% of its filled states, over all its element's atoms, and its marks are the means around their 10% and 90% points. Its count includes its share of the bonds, so a formally empty shell has one too.", "Energies are from the Fermi level, and states are counted down to −17 eV. A shell may have gaps between its marks, so its centre is a mean and needn't be a level. Weight in a distant band can pull a mark far out, and the centre too.", "Densities of states are of both spins, and are converged to about 5%, except beside narrow peaks and in dips. Those at the Fermi level are averaged over about 0.1 eV, so beside a steep edge they take in its tail.", "The rest of the states lies in shells that aren't named, such as most elements' outer s, or in no orbital, as between the atoms. Most metals' empty p shells aren't projected on, so their neighbours' counts and shares take in part of that weight."], "caution": "The crystal's structure or ground state is in some doubt; see the notes after the results.", "structure": {"cell": {"a": 6.827, "c": 3.228}, "sites": [["Nb", "2a", 0, 0, 0], ["V", "4h", 0.1749, 0.6749, 0.5], ["Ga", "4g", 0.3736, 0.8736, 0]], "relaxed_in": "r²SCAN", "starting_structure": "a calculated one from the Alexandria database"}, "values": {"filled_shells": {"Nb 4d": {"electrons_per_atom": 4.3, "centre_eV": -1.78, "lower_mark_eV": -4.6, "upper_mark_eV": -0.5}, "V 3d": {"electrons_per_atom": 3.9, "centre_eV": -1.45, "lower_mark_eV": -3.9, "upper_mark_eV": -0.4}, "Ga 4s": {"electrons_per_atom": 1.1, "centre_eV": -7.07, "lower_mark_eV": -9.4, "upper_mark_eV": -3.5}, "Ga 4p": {"electrons_per_atom": 2.4, "centre_eV": -3.01, "lower_mark_eV": -6.8, "upper_mark_eV": -1.1}}, "states_at_the_fermi_level_per_eV_per_atom": 0.44, "mean_states_per_eV_per_atom_in_ranges_from_the_fermi_level": {"−1.5 to 0 eV": 1.05, "−0.3 to 0 eV": 0.58, "0 to 0.3 eV": 0.31, "0 to 1.5 eV": 0.78}, "shares_at_the_fermi_level_percent": {"V 3d": 64, "Nb 4d": 23, "Ga 4p": 6, "Ga 4s": 1, "the rest": 6}, "states_at_the_fermi_level_per_eV_per_atom_of_its_element": {"Nb 4d": 0.51, "V 3d": 0.71, "Ga 4s": 0.006, "Ga 4p": 0.07}}, "ground_state": {"method": "r²SCAN", "program": "our DFT code", "energy_above_hull_meV_per_atom": 98, "magnetic_order": "antiferromagnetic"}, "notes_on_the_results": {"notes": ["Within 1.5 eV of the Fermi level the density of states, per eV and atom and averaged over about 0.1 eV, is highest (1.42) at −1.05 eV. It stays above half of that from −2.28 to −0.28 eV, which reaches beyond those 1.5 eV. Within 1.5 eV of the Fermi level it is lowest (0.29) at +0.20 eV.", "The remaining notes are on the crystal's structure and ground state.", "Only some starts reach its moments, and DFT often gives such a metal moments that the real one lacks, so this one's may not be real.", "In its magnetic order, a distortion strains the crystal by up to 0.7% and shifts atoms by up to 0.06 Å, which is averaged out in the structure that is given."]}, "run_times": {"this_property": ["Our DFT code, r²SCAN single point with density of states (10 atoms, 330 k-points, 2,000-point k-mesh for the density of states, spin-polarised): 4.2 min on 16 vCPUs (Intel Xeon)."]}}